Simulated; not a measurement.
{"formula": "NbSbO4", "space_group": "Pna2_1", "property": "the electronic and static permittivities, Born charges and optical vibrations at Γ", "method": {"name": "the dielectric response, starting from the crystal as relaxed in r²SCAN+rVV10", "program": "our DFT code", "run_in": "r²SCAN+rVV10", "as_run": ["Our DFT code calculated the response to a field by perturbation theory in r²SCAN, and the vibrations at Γ from displacements in r²SCAN+rVV10, for the relaxed crystal."], "by_quantity": ["birefringence: r²SCAN, of the electrons alone, at long wavelengths; in size", "electronic permittivity: r²SCAN", "refractive index: r²SCAN, of the electrons alone, at long wavelengths"], "in_general": "Perturbation theory gives the electronic permittivity and, except in most magnets, the Born charges. Where it can't take the ground state's functional, another stands in. Harmonic vibrations give the ions' part. Against measurements, r²SCAN's electronic permittivity was typically 5% off (HSE06's 2%), at worst 31% high or 66% low, and the top frequency 3%. Across 120 crystals, r²SCAN's static permittivity was typically 4% off below 20, and 21% above. Our DFT code gives the electrons' response and force constants. A repeat uses VASP. Our own scripts take slopes where runs give only forces or Berry phases, impose symmetry and sum rules, find the modes, and apply Gonze and Lee's formulas."}, "notes": ["Our DFT code calculated the response to a field by perturbation theory in r²SCAN, and the vibrations at Γ from displacements in r²SCAN+rVV10, for the relaxed crystal."], "values": {"electronic_permittivity": "5.76 (in r²SCAN)", "static_permittivity": 62.7, "refractive_index": "2.4 (in r²SCAN)", "birefringence": "0.054 (in r²SCAN)", "lowest_optical_vibration_at_Γ_in_cm⁻¹": 50, "highest_vibration_at_Γ_without_the_longitudinal_shift_in_cm⁻¹": 899, "highest_vibration_at_Γ_with_the_longitudinal_shift_in_cm⁻¹": 911}, "structure": {"cell": {"a": 5.534, "b": 4.885, "c": 11.857}, "sites": [["Nb", "4a", 0.1041, 0.015, 0], ["Sb", "4a", 0.0452, 0.4591, 0.2536], ["O", "4a", 0.0763, 0.6948, 0.4332], ["O", "4a", 0.1486, 0.212, 0.537], ["O", "4a", 0.1418, 0.8344, 0.8348], ["O", "4a", 0.1743, 0.1684, 0.1449]], "relaxed_in": "r²SCAN+rVV10", "starting_structure": "a measured one from the Crystallography Open Database"}, "notes_on_the_results": {"notes": ["Electronic permittivity ε∞, with the ions held: 5.77 along a, 5.62 along b and 5.88 along c, with a mean of 5.76. Well below the gap and above the vibrations, the mean gives a refractive index of 2.400, and the birefringence is 0.054.", "Born charges in e, as means over directions: Nb +7.53 (principal values +6.66, +7.64 and +8.28), Sb +4.36 (principal values +3.29, +4.11 and +5.67), O1 −3.20 (principal values −5.59, −2.83 and −1.17), O2 −3.04 (principal values −6.31, −1.49 and −1.33), O3 −2.61 (principal values −3.69, −3.06 and −1.07), O4 −3.04 (principal values −5.51, −2.53 and −1.07). For a shift and a field along c they are +6.96, +5.12, −3.04, −1.48, −3.05 and −4.50.", "Static permittivity, with the ions free and the cell held: 29.4 along a, 44.4 along b and 114 along c, with a mean of 62.7. Of the 56.9 that the ions add to the mean, 16.1 comes from the vibration at 50 cm⁻¹ (kinetic energy 60% Sb, 20% O and 20% Nb) and 12.4 from that at 100 cm⁻¹ (41% O, 33% Sb and 27% Nb). The polar vibrations' mean frequency, weighted by what each adds and taken over inverse squares, is 80 cm⁻¹.", "Optical vibrations at Γ, without the longitudinal shift, run from 50 to 899 cm⁻¹, and number 69. The lowest one's kinetic energy is 60% Sb, 20% O and 20% Nb, and the highest one's 98% O. With the field that a long polar wave brings, the highest frequency in any direction is 911 cm⁻¹."]}, "run_times": {"this_calculation": ["Our DFT code, r²SCAN+rVV10 finite-difference Γ-point phonons with their ground state (24 atoms, 48 k-points): 5.8 min on 16 vCPUs (Intel Xeon).", "Our DFT code, r²SCAN DFPT permittivity and Born charges with their ground state (24 atoms, 48 k-points, further k-points of its own for the field's response): 50 s on 16 vCPUs (Intel Xeon).", "Together these used 1.8 vCPU-hours."]}}